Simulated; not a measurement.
{"formula": "SrMg9Ir2", "space_group": "I4_1/amd", "property": "plasma frequency and Fermi velocity", "method": {"name": "r²SCAN", "program": "The DFT code and BoltzTraP2 26.3.1", "known_error": "In our tests on 28 metals, its plasma frequencies missed the measured ones by 13% in the median and were mostly too high, most of all in the magnets Fe and FeSn, at 1.7 and 2.6 times the measured."}, "notes": ["BoltzTraP2 interpolated the bands from 714 irreducible k-points. The sums over the Fermi surface are at 300 K, without spin–orbit coupling. The plasma frequency is Drude's, unscreened. All electrons are taken to have one mean free path λ, which isn't calculated. Correlations that make electrons heavier are left out."], "structure": {"origin_choice": 2, "cell": {"a": 11.613, "c": 7.647}, "sites": [["Sr", "4a", 0, 0.75, 0.125], ["Mg", "4b", 0, 0.25, 0.375], ["Mg", "32i", 0.123, 0.0522, 0.2012], ["Ir", "8d", 0, 0, 0.5]], "relaxed_in": "r²SCAN", "starting_structure": "a calculated one from the Alexandria database"}, "values": {"plasma_frequency_eV": 2.9, "rms_fermi_velocity_1e5_m_per_s": 4.11, "resistivity_times_mean_free_path_1e-16_ohm_m2": 25.6, "lowest_plasma_frequency_eV": 2.78, "highest_plasma_frequency_eV": 3.13, "resistivity_times_mean_free_path_along_best_axis_1e-16_ohm_m2": 22.1, "resistivity_times_mean_free_path_along_worst_axis_1e-16_ohm_m2": 27.7}, "ground_state": {"method": "r²SCAN", "program": "dft", "energy_above_hull_meV_per_atom": 32, "magnetic_order": "none"}, "notes_on_the_results": {"notes": ["The plasma frequency is 2.78 eV in the ab plane and 3.13 along c, with a root mean square of 2.90. On their own k-mesh, these sums have 0.41 states per eV and atom at the Fermi level.", "The resistivity times λ is 27.7 × 10⁻¹⁶ Ω m² in the ab plane and 22.1 along c, with a harmonic mean of 25.6."]}, "run_times": {"this_property": ["r²SCAN single point with band energies, 9 runs (24 atoms, 96 k-points): from 15 s (bands at 51 k-points) to 70 s (bands at 714 k-points) on 16 vCPUs, summing to 5.5 min.", "BoltzTraP2, band interpolation and Boltzmann transport, 5 runs (24 atoms, 9 bands): from 2 s (26 irreducible k-points) to 6 s (714 irreducible k-points) on 4 vCPUs (Intel Xeon), summing to 18 s.", "Together these used 90 vCPU-minutes."]}}